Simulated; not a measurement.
{"material": "amorphous Fe₄₁P₂₂Zr₁₉Co₁₈", "nominal_atomic_percent": {"Co": 18.0, "Fe": 41.0, "P": 22.0, "Zr": 19.0}, "how_its_cells_were_made": "The learned potential PET-OMat-S 1.0 cooled 4 melts of about 100 atoms (starting temperature 1900 to 2000 K) at 20 to 22 K/ps, with its pressure corrected to DFT's, to 45% of their starting temperature, and then to 300 K in a few ps. VASP, in r²SCAN at one k-point, with collinear spin from a ferromagnetic start, then relaxed each glass's atoms and volume at 0 K. So fast a quench leaves more disorder than a real glass has, and the composition may really crystallise or unmix.", "cell": "Number 2 of 4. One cell's values scatter about the glass's.", "atoms_in_the_cell": {"Co": 18, "Fe": 41, "P": 22, "Zr": 19}, "structure": {"method": "A learned potential's quench, relaxed in r²SCAN by VASP.", "cubic_cell_side_angstrom": 11.108, "positions_angstrom": {"Co": [[2.98, 6.19, 3.46], [0.58, 4.15, 10.05], [1.85, 9.27, 6.25], [10.72, 2.46, 2.32], [0.06, 7.46, 6.13], [5.85, 4.68, 7.68], [4.47, 3.4, 1.12], [2.62, 11.05, 10.34], [4.12, 6.19, 9.11], [6.64, 0.21, 2.62], [9.2, 10.9, 10.27], [0.69, 8.08, 8.58], [0.45, 6.55, 3.55], [7.96, 2.47, 10.8], [2.61, 7.54, 10.63], [7.49, 1.74, 4.47], [0.78, 0.74, 3.65], [7.81, 0.3, 6.42]], "Fe": [[5.76, 9.46, 1.15], [2.39, 6.65, 7.08], [2.51, 4.95, 0.29], [5.47, 6.63, 2.97], [8.22, 9.76, 8.03], [7.01, 7.32, 0.65], [9.27, 6.23, 1.27], [4.33, 0.71, 0.96], [6.34, 7.62, 7.91], [5.83, 10.16, 7.65], [3.04, 2.41, 10.57], [3.29, 0.35, 4.87], [6.58, 8.71, 3.5], [1.49, 0.71, 1.13], [1.93, 7.13, 1.61], [9.66, 1.05, 4.98], [4.47, 4.72, 5.17], [8.93, 7.77, 7.02], [7.51, 0.95, 8.79], [0.45, 5.02, 1.8], [7.11, 0.35, 0.25], [0.14, 6.43, 10.9], [9.82, 0.85, 7.69], [4.5, 6.44, 0.72], [5.11, 10.78, 9.99], [10.17, 0.44, 1.32], [5.33, 8.18, 10.19], [8.32, 2.04, 2.17], [9.47, 3.02, 9.12], [10.47, 9.86, 6.23], [4.5, 10.3, 3.09], [5.85, 10.87, 5.06], [8.06, 5.58, 7.93], [3.35, 9.4, 0.68], [5.36, 2.21, 9.87], [8.75, 5.12, 10.21], [6.42, 5.91, 9.8], [8.11, 10.47, 4.19], [1.4, 10.54, 8.16], [9.79, 3.7, 0.64], [3.51, 0.97, 8.55]], "P": [[9.52, 5.81, 5.86], [3.26, 2.81, 5.66], [1.91, 7.32, 5.03], [11.04, 2.74, 4.47], [0.28, 3.19, 7.86], [2.87, 0.68, 2.77], [6.19, 2.08, 1.19], [4.43, 4.72, 2.77], [1.86, 6.14, 9.23], [7.66, 6.6, 2.84], [7.17, 9.57, 10.16], [3.98, 8.16, 2.54], [10.27, 10.37, 3.61], [6.68, 3.72, 5.0], [7.17, 8.94, 5.92], [4.57, 4.42, 10.33], [7.28, 3.43, 8.82], [10.84, 7.79, 1.8], [3.69, 10.64, 6.81], [4.57, 6.3, 6.94], [10.44, 9.91, 8.7], [1.11, 2.98, 0.72]], "Zr": [[0.62, 9.37, 11.0], [8.64, 9.36, 1.52], [8.98, 7.78, 9.75], [6.88, 6.26, 5.43], [5.56, 2.04, 6.85], [1.21, 1.29, 6.35], [9.15, 4.42, 3.58], [0.35, 1.31, 9.86], [10.72, 5.68, 8.14], [1.59, 9.33, 3.27], [2.94, 3.88, 8.16], [3.37, 8.79, 8.58], [1.06, 4.77, 5.56], [2.21, 3.25, 3.11], [5.03, 2.17, 3.59], [9.47, 7.91, 4.18], [8.92, 3.26, 6.5], [6.87, 4.6, 1.16], [4.37, 8.39, 5.31]]}}, "density": {"method": "The volume that VASP's r²SCAN gave after the learned potential's quench.", "known_error": "Against 31 measured amorphous metals it was 3% high on average, and its root-mean-square error in a change was 9%.", "g_per_cm3": 6.98}}